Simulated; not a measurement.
{"formula": "Cs2GdScSe4", "space_group": "P-3m1", "property": "Bader charges", "method": {"name": "r²SCAN+rVV10, with Bader's analysis of the density", "program": "our DFT code", "known_error": "In our tests on over 100 crystals, our DFT code's and VASP's mean charges of an element differed by 0.01 e in the median, and by about 0.3 e at most, in perchlorates, where our DFT code's match a calculation with all the electrons."}, "notes": ["A Bader charge is not an oxidation state: in a salt it's usually smaller, and in an alloy it also counts how the atoms share the space.", "Our own script averages the atoms' charges, and gives any maximum of the density on a bond between two like atoms of a non-metal or metalloid to those atoms.", "The remaining notes are on the crystal's structure and ground state.", "The gap in r²SCAN+rVV10 is typically 20 to 30% too narrow, by our tests.", "r²SCAN+rVV10 can choose the wrong magnetic order, or give one to a crystal that really has none."], "structure": {"cell": {"a": 4.135, "c": 16.535}, "sites": [["Cs", "2d", "1/3", "2/3", 0.2555], ["Gd", "1a", 0, 0, 0], ["Sc", "1b", 0, 0, 0.5], ["Se", "2d", "1/3", "2/3", 0.586], ["Se", "2d", "1/3", "2/3", 0.9022]], "relaxed_in": "r²SCAN+rVV10", "starting_structure": "a calculated one from the Open Quantum Materials Database"}, "values": {"mean_charges_e": {"Cs": 0.76, "Gd": 1.85, "Sc": 1.84, "Se": -1.31}, "mean_basin_volumes_Å3": {"Cs": 35.8, "Gd": 17.3, "Sc": 11.4, "Se": 36.1}}, "ground_state": {"method": "r²SCAN+rVV10", "program": "our DFT code", "energy_above_hull_meV_per_atom": 13, "magnetic_order": "antiferromagnetic"}, "run_times": {"this_property": ["Our DFT code, r²SCAN+rVV10 single point with Bader charges (16 atoms, 150 k-points, spin-polarised): 1.7 min on 16 vCPUs (Intel Xeon)."]}}